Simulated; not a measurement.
{"series": "Hf(N(CH3)2)* → Hf(CH3NCH2)* + H*, on the clean faces of conductors", "what_changes": "the face", "about": "These values are gathered from the members' own records, and the series may have further members that aren't given here. A pair of members is compared in the methods that have both. The methods disagree on it if two put it in opposite orders, each by more than any stated margin, and it's otherwise too close to tell if one is within that margin. Signs are counted likewise. A percentage is null where the mean size is within the margin. Agreement between methods doesn't show that they're right.", "quantities": [{"quantity": "the reaction's energy, in eV", "methods_and_checks": ["Plane-wave PAW DFT. rev-vdW-DF2 made the structures and vibrations, from starts that learned potentials proposed, and r²SCAN+rVV10, optB88-vdW and RPBE are single points on those structures. optB88-vdW is close kin to rev-vdW-DF2, so their agreement shows little, and RPBE has no dispersion, so it binds large fragments too weakly. A star marks what is adsorbed. Each fragment is alone in its cell on a clean face, where a film that grows is crowded and rough. Energies are electronic, with no zero-point energy unless they say so. Against 9 binding energies of H, O and small molecules on Ru, Rh and Ir, derived from measurements, the mean absolute error was 0.33 eV (29% of the mean size) in rev-vdW-DF2, 0.49 (43%) in r²SCAN+rVV10, 0.33 (29%) in optB88-vdW and 0.29 (25%) in RPBE. In rev-vdW-DF2, all of them were too strong. RPBE's error is mostly that of NH₃ and two alkanes, which it binds too weakly or not at all. In rev-vdW-DF2, 7 differences between them of over 0.2 eV (0.61 on average) were 25% off, and 100% had the right sign. So rev-vdW-DF2 missed our pass mark (0.2 eV and 25%, with differences under 50% off and 85% right in sign). Trends between faces are barely tested. No measured case had a halogen, a precursor or a large ligand, or was on Mo or a compound. In all 26 whole reactions that were checked against tabulated enthalpies (of metal halides, carbonyls and RuO₄), all four methods put the way from the gaseous precursor to the film too far uphill, by a mean 1.6 to 1.9 eV a molecule (47% to 57% of the mean size). Their spread doesn't show this error, and how it's shared among the steps is unknown."], "members": [{"member": "HfN(100)", "rev-vdW-DF2": -0.14, "r²SCAN+rVV10": -0.28, "optB88-vdW": -0.21, "RPBE": -0.18}, {"member": "HfSi(210)", "rev-vdW-DF2": 0.21, "r²SCAN+rVV10": 0.22, "optB88-vdW": 0.23, "RPBE": 0.03}], "agreement": {"margin": 0.05, "all methods but RPBE": {"on_each_member's_sign": {"agree": 2, "disagree": 0}, "on_each_pair's_order": {"agree": 1, "disagree": 0}}, "all methods": {"on_each_member's_sign": {"agree": 1, "disagree": 0, "too_close_to_tell": 1}, "on_each_pair's_order": {"agree": 1, "disagree": 0}}, "r²SCAN+rVV10 against rev-vdW-DF2": {"on_each_member's_sign": {"agree": 2, "disagree": 0}, "on_each_pair's_order": {"agree": 1, "disagree": 0}, "mean_difference": -0.065, "mean_absolute_difference_as_percent_of_the_mean_size": 42.9, "mean_absolute_difference_in_changes_between_members_as_percent_of_their_mean_size": 42.9}, "optB88-vdW against rev-vdW-DF2": {"on_each_member's_sign": {"agree": 2, "disagree": 0}, "on_each_pair's_order": {"agree": 1, "disagree": 0}, "mean_difference": -0.025, "mean_absolute_difference_as_percent_of_the_mean_size": 25.7, "mean_absolute_difference_in_changes_between_members_as_percent_of_their_mean_size": 25.7}, "RPBE against rev-vdW-DF2": {"on_each_member's_sign": {"agree": 1, "disagree": 0, "too_close_to_tell": 1}, "on_each_pair's_order": {"agree": 1, "disagree": 0}, "mean_difference": -0.11, "mean_absolute_difference_as_percent_of_the_mean_size": 62.9, "mean_absolute_difference_in_changes_between_members_as_percent_of_their_mean_size": 40.0}}}, {"quantity": "the barrier, as the rise from the reactants to the highest of them, the top and the products, in eV", "methods_and_checks": ["Plane-wave PAW DFT. rev-vdW-DF2 made the structures and vibrations, from starts that learned potentials proposed, and r²SCAN+rVV10, optB88-vdW and RPBE are single points on those structures. optB88-vdW is close kin to rev-vdW-DF2, so their agreement shows little, and RPBE has no dispersion, so it binds large fragments too weakly. A star marks what is adsorbed. Each fragment is alone in its cell on a clean face, where a film that grows is crowded and rough. Energies are electronic, with no zero-point energy unless they say so. Against 15 barriers of small molecules on Ru, Rh, Ir and NiAl, derived from measurements (three are those of functionals that match molecular beams, one of them RPBE), the mean absolute error was 0.41 eV (46% of the mean size) in rev-vdW-DF2, 0.50 (55%) in r²SCAN+rVV10, 0.35 (39%) in optB88-vdW and 0.16 (18%) in RPBE. On average rev-vdW-DF2 put the 7 from the gas 0.56 eV (77%) too low, the 5 splittings on the surface 0.29 eV (31%) too low and the 3 recombinations 0.28 eV (22%) too high. In rev-vdW-DF2, 29 differences between them of over 0.2 eV (0.87 on average) were 58% off, and 86% had the right sign. So rev-vdW-DF2 missed our pass mark (0.2 eV and 25%, with differences under 50% off and 85% right in sign). RPBE met it. Trends between faces are barely tested. No measured case had a halogen, a precursor or a large ligand, or was on Mo or a silicide. In all 26 whole reactions that were checked against tabulated enthalpies (of metal halides, carbonyls and RuO₄), all four methods put the way from the gaseous precursor to the film too far uphill, by a mean 1.6 to 1.9 eV a molecule (47% to 57% of the mean size). Their spread doesn't show this error, and how it's shared among the steps is unknown."], "members": [{"member": "HfN(100)", "rev-vdW-DF2": 0.52, "r²SCAN+rVV10": 0.58, "optB88-vdW": 0.58, "RPBE": 0.54}, {"member": "HfSi(210)", "rev-vdW-DF2": 0.85, "r²SCAN+rVV10": 0.9, "optB88-vdW": 0.85, "RPBE": 0.59}], "agreement": {"margin": 0.05, "all methods but RPBE": {"on_each_member's_sign": {"agree": 2, "disagree": 0}, "on_each_pair's_order": {"agree": 1, "disagree": 0}}, "all methods": {"on_each_member's_sign": {"agree": 2, "disagree": 0}, "on_each_pair's_order": {"agree": 0, "disagree": 0, "too_close_to_tell": 1}}, "r²SCAN+rVV10 against rev-vdW-DF2": {"on_each_member's_sign": {"agree": 2, "disagree": 0}, "on_each_pair's_order": {"agree": 1, "disagree": 0}, "mean_difference": 0.055, "mean_absolute_difference_as_percent_of_the_mean_size": 8.0, "mean_absolute_difference_in_changes_between_members_as_percent_of_their_mean_size": 3.0}, "optB88-vdW against rev-vdW-DF2": {"on_each_member's_sign": {"agree": 2, "disagree": 0}, "on_each_pair's_order": {"agree": 1, "disagree": 0}, "mean_difference": 0.03, "mean_absolute_difference_as_percent_of_the_mean_size": 4.4, "mean_absolute_difference_in_changes_between_members_as_percent_of_their_mean_size": 18.2}, "RPBE against rev-vdW-DF2": {"on_each_member's_sign": {"agree": 2, "disagree": 0}, "on_each_pair's_order": {"agree": 0, "disagree": 0, "too_close_to_tell": 1}, "mean_difference": -0.12, "mean_absolute_difference_as_percent_of_the_mean_size": 20.4, "mean_absolute_difference_in_changes_between_members_as_percent_of_their_mean_size": 84.8}}}]}